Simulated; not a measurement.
{"formula": "C17H14N2O3", "space_group": "P-1", "property": "effective masses", "method": {"name": "r²SCAN+rVV10 without spin–orbit coupling or phonons, as the bare bands' conductivity masses, averaged over each edge's carriers at 300 K", "program": "The DFT code and BoltzTraP2 26.3.1"}, "notes": ["A carrier's mass is the harmonic mean over directions.", "The distance to the next band is the least at one k-point, among the states within 0.1 eV of the edge.", "Values are capped at 50 mₑ. A heavier mass is only rough, and the interpolation's noise can make it far too light.", "Coordinates of k are in the reciprocal axes of the conventional cell.", "The remaining notes are on the crystal's structure and ground state.", "In a crystal of molecules, the gap in r²SCAN+rVV10 was typically 35 to 45% narrower than by G₀W₀ in our tests."], "values": {"electron_mass_mₑ": 4.1, "electron_masses_by_direction_mₑ": {"at 3° from a": 1.5, "at 18° from [01−1]": 15, "at 17° from [011]": 49}, "electron_density_of_states_mass_mₑ": 4.9, "effective_density_of_conduction_states_at_300_K_per_cm3": 2.8e+20, "conduction_bottom_at": "zone-boundary point k = (0, 0, 0.5)", "distance_to_the_next_conduction_band_eV": 0.15, "hole_mass_mₑ": 7.8, "hole_masses_by_direction_mₑ": {"at 2° from b": 2.9, "at 18° from the normal to the ab plane": 28, "normal to the bc plane": "over 50"}, "hole_density_of_states_mass_mₑ": 8.7, "effective_density_of_valence_states_at_300_K_per_cm3": 6.4e+20, "valence_top_at": "zone-boundary point k = (0.5, 0, 0.5)", "distance_to_the_next_valence_band_eV": 0.28}, "structure": {"cell": {"a": 8.147, "b": 8.567, "c": 10.257, "alpha": 73.15, "beta": 71.9, "gamma": 86.02}, "sites": [["C", "2i", -0.0007, 0.1379, 0.0806], ["C", "2i", 0.0449, 0.2821, 0.9703], ["C", "2i", 0.0807, 0.628, 0.0843], ["C", "2i", 0.0855, 0.2784, 0.4593], ["C", "2i", 0.093, 0.7869, 0.4755], ["C", "2i", 0.1561, 0.3654, 0.5259], ["C", "2i", 0.1715, 0.9203, 0.8638], ["C", "2i", 0.1748, 0.8194, 0.3285], ["C", "2i", 0.1864, 0.2667, 0.3248], ["C", "2i", 0.1913, 0.8064, 0.5598], ["C", "2i", 0.23, 0.3349, 0.9117], ["C", "2i", 0.2501, 0.6868, 0.0299], ["C", "2i", 0.2958, 0.8326, 0.922], ["C", "2i", 0.3177, 0.4386, 0.4555], ["C", "2i", 0.3473, 0.3436, 0.2628], ["C", "2i", 0.3484, 0.864, 0.2738], ["C", "2i", 0.3637, 0.853, 0.4956], ["H", "2i", 0.0451, 0.514, 0.1679], ["H", "2i", 0.0986, 0.0681, 0.12], ["H", "2i", 0.0864, 0.3797, 0.6302], ["H", "2i", 0.1053, 0.8078, 0.2574], ["H", "2i", 0.1416, 0.2003, 0.2667], ["H", "2i", 0.1379, 0.7798, 0.6748], ["H", "2i", 0.3376, 0.0818, 0.7191], ["H", "2i", 0.3495, 0.6216, 0.0726], ["H", "2i", 0.3713, 0.5101, 0.5048], ["H", "2i", 0.3932, 0.4899, 0.7546], ["H", "2i", 0.4159, 0.8844, 0.1607], ["H", "2i", 0.4278, 0.8788, 0.8834], ["H", "2i", 0.425, 0.3387, 0.1572], ["H", "2i", 0.4427, 0.866, 0.5599], ["O", "2i", 0.2093, 0.0601, 0.7571], ["O", "2i", 0.265, 0.4552, 0.7914], ["O", "2i", 0.3389, 0.2721, 0.9693], ["N", "2i", 0.4127, 0.4295, 0.3258], ["N", "2i", 0.443, 0.88, 0.3553]], "relaxed_in": "r²SCAN+rVV10", "starting_structure": "a measured one from the Crystallography Open Database"}, "ground_state": {"method": "r²SCAN+rVV10", "program": "dft", "energy_above_hull_meV_per_atom": 195, "magnetic_order": "none"}, "notes_on_the_results": {"notes": ["The valence band comes within 0.02 eV of its top at the zone-boundary point k = (0, 0, 0.5) too.", "Holes, whose edge lies at the zone-boundary point k = (0.5, 0, 0.5): 2.86 mₑ at 2° from b, 28.1 at 18° from the normal to the ab plane and 1300 normal to the bc plane, with a harmonic mean of 7.77. Their band comes within 0.02 eV of that edge at the zone-boundary point k = (0, 0, 0.5), where the gap counts as direct. Their density-of-states mass, with all bands and valleys, is 8.66 mₑ. At the edge's own wavevector, the next band lies 0.51 eV lower. Among the states within 0.1 eV of the edge, that vertical distance falls to about 0.28 eV."], "on_the_method": {"known_error": "We have no test on crystals of molecules or on bands as narrow as its electrons' and holes', whose masses depend strongly on the functional, and whose real carriers often hop as small polarons."}}, "run_times": {"this_property": ["r²SCAN+rVV10 single point with band energies, 6 runs (72 atoms, 18 k-points): from 14 s (bands at 1 k-point) to 2.1 min (bands at 320 k-points) on 16 vCPUs (Intel Xeon), summing to 6.5 min.", "BoltzTraP2, band interpolation and Boltzmann transport (72 atoms, 4 bands, 315 irreducible k-points): 2 s on 4 vCPUs (AMD EPYC).", "Together these used 1.7 vCPU-hours."]}}